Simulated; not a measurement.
{"formula": "Zr6FeS2", "space_group": "Pnnm", "property": "Bader charges", "method": {"name": "r²SCAN, with Bader's analysis of the density", "program": "our DFT code", "known_error": "In our tests on over 100 crystals, our DFT code's and VASP's mean charges of an element differed by 0.01 e in the median, and by about 0.3 e at most, in perchlorates, where our DFT code's match a calculation with all the electrons."}, "notes": ["Sites are numbered by element in the order of the structure's list, and are given only where an element's atoms differ by 0.05 e or more.", "A Bader charge is not an oxidation state: in a salt it's usually smaller, and in an alloy it also counts how the atoms share the space.", "Our own script averages the atoms' charges, and gives any maximum of the density on a bond between two like atoms of a non-metal or metalloid to those atoms.", "Electrons between the atoms, as in an electride, count as an atom's unless the density has a maximum there.", "The remaining notes are on the crystal's structure and ground state.", "r²SCAN can give a metal moments that are too large, or that the real one lacks, and can choose the wrong order."], "structure": {"cell": {"a": 12.729, "b": 15.611, "c": 3.471}, "sites": [["Zr", "4g", 0.0243, 0.1062, 0], ["Zr", "4g", 0.0891, 0.5785, 0], ["Zr", "4g", 0.3069, 0.7081, 0], ["Zr", "4g", 0.3351, 0.4812, 0], ["Zr", "4g", 0.3806, 0.9137, 0], ["Zr", "4g", 0.4108, 0.249, 0], ["Fe", "4g", 0.2566, 0.0913, 0], ["S", "4g", 0.0613, 0.2888, 0], ["S", "4g", 0.188, 0.8491, 0]], "relaxed_in": "r²SCAN", "starting_structure": "a calculated one from the Materials Project"}, "values": {"mean_charges_e": {"Zr": 0.87, "Fe": -1.99, "S": -1.62}, "charges_of_unlike_sites_e": {"Zr1": 0.52, "Zr2": 0.73, "Zr3": 1.2, "Zr4": 1.01, "Zr5": 0.74, "Zr6": 1.04}, "mean_basin_volumes_Å3": {"Zr": 18.0, "Fe": 22.1, "S": 21.0}}, "ground_state": {"method": "r²SCAN", "program": "our DFT code", "energy_above_hull_meV_per_atom": 13, "magnetic_order": "antiferromagnetic"}, "run_times": {"this_property": ["Our DFT code, r²SCAN single point with Bader charges (36 atoms, 132 k-points, spin-polarised): 12 min on 16 vCPUs (Intel Xeon)."]}}